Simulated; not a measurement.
{"formula": "SrSnB2S6", "space_group": "R-3", "property": "phonon spectrum", "method": {"name": "harmonic phonons by finite displacements in r²SCAN", "program": "The DFT code for the forces and phonopy 4.13 for the interpolation, with our own scripts for the force constants and sums", "known_error": "In our tests of r²SCAN on insulators without moments, the highest optical frequency at Γ, without any longitudinal shift, was typically 1.3% from the measured one (91 crystals) and the entropy at 298 K 1.2% (62), with nine in ten within about 6 and 4%, but one soft polar mode was 30% too low."}, "notes": ["The force constants are from frozen waves at 4 distinct wavevectors, on a superlattice that is at least 12 Å across.", "The LO–TO splitting is from Born charges and ε∞ found by perturbation theory with r²SCAN.", "The optical frequencies at Γ are without the shift of the longitudinal modes.", "The sums over the modes are given whether or not the crystal survives to each temperature, and leave out anharmonicity and thermal expansion.", "An instability between the calculated wavevectors could be missed, as could a weak one to a uniform strain.", "The Debye temperature is that of a Debye spectrum with the same mean frequency, and can lie far from the usual one, which rests on the sound waves.", "The dispersion's lines are in the reciprocal axes of the conventional cell, and run from Γ up to the wave that doubles the primitive cell. A point with * is interpolated, which is least sure for the lowest branches, and can make a real mode imaginary. At ζ = 0 the longitudinal modes have their shift for that direction.", "Wavevectors q are in the reciprocal axes of the conventional cell.", "The values leave out spin–orbit coupling.", "The remaining notes are on the crystal's structure and ground state.", "The gap in r²SCAN is typically 20 to 30% too narrow, by our tests."], "structure": {"cell": {"a": 6.119, "c": 20.93}, "sites": [["Sr", "3a", 0, 0, 0], ["Sn", "3b", 0, 0, 0.5], ["B", "6c", 0, 0, 0.2339], ["S", "18f", 0.019, 0.3045, 0.2393]], "relaxed_in": "r²SCAN", "starting_structure": "a calculated one from the Open Quantum Materials Database"}, "values": {"has_imaginary_modes": false, "highest_frequency_cm-1": 873, "optical_frequencies_at_gamma_cm-1": [52, 52, 71, 101, 101, 114, 114, 130, 163, 181, 181, 186, 186, 230, 242, 319, 319, 334, 334, 419, 427, 470, 476, 831, 831, 834, 834], "highest_longitudinal_frequency_at_gamma_cm-1": 873, "frequencies_at_zone_boundary_cm-1": {"q = (0, 1/2, 1)": [35, 54, 70, 70, 77, 87, 110, 111, 116, 117, 133, 153, 172, 194, 201, 207, 222, 240, 315, 318, 323, 326, 424, 425, 475, 476, 837, 841, 857, 868], "q = (0, 0, 3/2)": [41, 41, 62, 62, 74, 100, 100, 101, 101, 121, 121, 130, 184, 184, 184, 184, 254, 258, 320, 320, 334, 334, 421, 427, 470, 476, 828, 828, 838, 838], "q = (1/2, 0, 1/2)": [45, 48, 80, 87, 87, 95, 102, 104, 115, 120, 126, 132, 178, 194, 197, 201, 225, 242, 315, 318, 323, 328, 423, 425, 475, 476, 837, 847, 855, 869]}, "dispersion_cm-1": {"(ζ, 0, 0)": {"ζ = 0": [0, 0, 0, 52, 61, 71, 101, 101, 114, 116, 130, 163, 181, 181, 186, 225, 230, 242, 319, 319, 334, 340, 419, 427, 470, 476, 831, 831, 834, 873], "ζ = 3/4*": [41, 43, 52, 71, 77, 91, 98, 105, 117, 124, 126, 146, 179, 190, 195, 202, 229, 242, 315, 320, 330, 333, 422, 425, 472, 476, 834, 841, 846, 858], "ζ = 3/2": [35, 54, 70, 70, 77, 87, 110, 111, 116, 117, 133, 153, 172, 194, 201, 207, 222, 240, 315, 318, 323, 326, 424, 425, 475, 476, 837, 841, 857, 868]}, "(ζ, ζ, 0)": {"ζ = 0": [0, 0, 0, 52, 61, 71, 101, 101, 114, 116, 130, 163, 181, 181, 186, 225, 230, 242, 319, 319, 334, 340, 419, 427, 470, 476, 831, 831, 834, 873], "ζ = 1/3*": [42, 65, 72, 74, 80, 96, 106, 117, 120, 125, 128, 130, 179, 191, 196, 199, 233, 234, 316, 320, 322, 325, 424, 424, 476, 476, 840, 847, 854, 869], "ζ = 1/2": [35, 54, 70, 70, 77, 87, 110, 111, 116, 117, 133, 153, 172, 194, 201, 207, 222, 240, 315, 318, 323, 326, 424, 425, 475, 476, 837, 841, 857, 868]}, "(0, 0, ζ)": {"ζ = 0": [0, 0, 0, 52, 52, 101, 101, 101, 114, 114, 130, 166, 181, 181, 186, 186, 242, 264, 319, 319, 334, 334, 419, 428, 470, 476, 831, 831, 834, 834], "ζ = 3/4*": [27, 27, 49, 57, 57, 99, 99, 105, 109, 109, 129, 152, 182, 182, 186, 186, 247, 262, 320, 320, 334, 334, 420, 428, 470, 476, 830, 830, 836, 836], "ζ = 3/2": [41, 41, 62, 62, 74, 100, 100, 101, 101, 121, 121, 130, 184, 184, 184, 184, 254, 258, 320, 320, 334, 334, 421, 427, 470, 476, 828, 828, 838, 838]}}, "density_of_states": {"bin_width_cm-1": 50, "percent_of_modes": [5, 16, 19, 10, 10, 0, 13, 0, 7, 7, 0, 0, 0, 0, 0, 0, 8, 5]}, "mean_frequency_cm-1": 294, "mean_frequency_by_element_cm-1": {"Sr": 101, "Sn": 130, "B": 624, "S": 244}, "debye_temperature_of_the_mean_frequency_K": 565, "widest_gap_cm-1": 351, "branch_groups": [{"branches": 12, "range_cm-1": [0, 166], "kinetic_energy_percent": {"S": 57, "Sr": 22, "Sn": 19}}, {"branches": 6, "range_cm-1": [172, 264], "kinetic_energy_percent": {"S": 73, "B": 13}}, {"branches": 4, "range_cm-1": [314, 340], "kinetic_energy_percent": {"S": 94}}, {"branches": 2, "range_cm-1": [419, 428], "kinetic_energy_percent": {"B": 53, "S": 46}}, {"branches": 2, "range_cm-1": [470, 477], "kinetic_energy_percent": {"S": 74, "B": 25}}, {"branches": 4, "range_cm-1": [828, 873], "kinetic_energy_percent": {"B": 84, "S": 16}}], "zero_point_energy_meV_per_atom": 54.7, "vibrational_free_energy_meV_per_atom": {"50 K": 54, "100 K": 51, "200 K": 35, "298 K": 10, "600 K": -104, "1000 K": -310}, "vibrational_entropy_J_per_K_mol_atoms": {"50 K": 3.7, "100 K": 9.9, "200 K": 20.3, "298 K": 27.9, "600 K": 43.3, "1000 K": 55.5}, "isochoric_heat_capacity_J_per_K_mol_atoms": {"50 K": 6.3, "100 K": 12.0, "200 K": 17.7, "298 K": 20.4, "600 K": 23.4, "1000 K": 24.3}, "isochoric_specific_heat_at_298_K_J_per_g_K": 0.484, "mean_on_site_force_constant_N_per_m": {"Sr": 67, "Sn": 160, "B": 294, "S": 168}, "rms_displacement_along_one_axis_at_298_K_Å": {"Sr": 0.131, "Sn": 0.106, "B": 0.111, "S": 0.138}, "rms_displacement_along_one_axis_at_0_K_Å": {"Sr": 0.049, "Sn": 0.039, "B": 0.062, "S": 0.06}, "rms_displacement_by_axis_at_298_K_Å": {"Sr": {"c": 0.115, "perpendicular to c": 0.138}, "Sn": {"c": 0.121, "perpendicular to c": 0.097}, "B": {"c": 0.129, "perpendicular to c": 0.101}, "S": {"c": 0.171, "perpendicular to c": 0.119}}}, "ground_state": {"method": "r²SCAN", "program": "dft", "energy_above_hull_meV_per_atom": 85, "magnetic_order": "none"}, "notes_on_the_results": {"notes": ["The zone's boundary is listed only where a wave doubles the cell. The softest mode there has 47% of its kinetic energy on Sr, 30% on Sn and 22% on S. Sr moves furthest."]}, "run_times": {"this_property": ["r²SCAN single point, 13 runs (10 atoms, 128 k-points): 17 to 42 s each on 4 vCPUs (Intel Xeon), summing to 8.5 min.", "r²SCAN single point, 38 runs (20 atoms, 64 k-points): 10 to 29 s each on 16 vCPUs, summing to 11 min.", "r²SCAN DFPT permittivity and Born charges with their ground state (10 atoms, 81 k-points, further k-points of its own for the field's response): 38 s on 16 vCPUs (Intel Xeon).", "phonopy, phonon spectrum and thermal properties from given force constants (10 atoms): 4 s on 4 vCPUs (AMD EPYC).", "phonopy, phonon density of states from given force constants (10 atoms): 3 s on 4 vCPUs (AMD EPYC).", "phonopy, phonon dispersion from given force constants (10 atoms): 2 s on 4 vCPUs (AMD EPYC).", "Together these used 3.8 vCPU-hours."]}}